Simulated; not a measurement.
{"formula": "Ti4AuSbN2", "space_group": "P-6m2", "property": "Mössbauer parameters", "of": {"nucleus": "121Sb"}, "method": {"name": "r²SCAN", "program": "dft", "known_error": "In our tests its isomer shifts missed 16 measured ones by 0.5 mm/s on average, and its quadrupole couplings missed 83 measured ones of various elements, three of them Sb's, by 10% in the median."}, "notes": ["The parameters are for atoms at rest. Velocities are for the γ ray of 37.13 keV. The coupling is eQVzz, for the ground level's tabulated quadrupole moment Q of −543 mb (Stone, IAEA, INDC(NDS)-0833, 2021).", "The hyperfine field rests on the calculated magnetic order, leaves out its orbital and dipolar parts, and isn't given as a value. At Sb in Pd₂MnSb it was 15% too large (Phys. Rev. C 13, OSTI 7362589).", "The isomer shift is against InSb, from the density at the nucleus by a straight line that is fitted to the measured shifts of 16 sites. In our tests that line put InSb itself at +0.47 mm/s, and not at zero. How well it ranks similar crystals hasn't been tested.", "Spin–orbit coupling is left out, which can move the gradients at and beside Au and Sb. In our tests it moved some heavy elements' by next to nothing, and Bi's in Bi₂Se₃ by over half."], "caution": "Some of these results are doubtful; see the notes after them.", "structure": {"cell": {"a": 3.132, "c": 13.103}, "sites": [["Ti", "2g", 0, 0, 0.3317], ["Ti", "2h", "1/3", "2/3", 0.1668], ["Au", "1a", 0, 0, 0], ["Sb", "1d", "1/3", "2/3", 0.5], ["N", "2i", "2/3", "1/3", 0.248]], "relaxed_in": "r²SCAN", "starting_structure": "a calculated one from the Open Quantum Materials Database"}, "values": {"sites": {"Sb": {"isomer_shift_mm_per_s": 0.06, "quadrupole_coupling_mm_per_s": 9.86, "Vzz_1e21_V_per_m2": -22.5, "asymmetry": 0, "Vzz_axis": "along c", "contact_hyperfine_field_T": null}}}, "ground_state": {"method": "r²SCAN", "program": "dft", "energy_above_hull_meV_per_atom": 121, "magnetic_order": "ferromagnetic", "kind_of_order_is_decided_in_this_method": false}, "notes_on_the_results": {"notes": ["The run for the nuclei lost most of the crystal's weak moments, so its values aren't those of the magnetic state.", "At Sb the calculation gives a contact hyperfine field of +0.4 T, counted as positive along the crystal's net spin moment.", "By Löwdin's projections, Sb's valence shell holds 1.61 s and 3.61 p electrons, of which the p orbital along the axis of Vzz holds 1.38 electrons, and the two across it 1.11 each on average. These counts move charge from anions to cations, so they compare only between sites with like neighbours, and to about 0.03 electron. In our tests such counts followed large changes of a gradient, but not always those of about 10%. In a few test crystals an s electron was worth about −19 mm/s of shift, and a p electron +1.", "The remaining notes are on the crystal's structure and ground state.", "The magnetic order is undecided, since the lowest states are too close to rank with confidence. DFT often gives a metal weak moments that the real one lacks, so this one's may not be real."]}, "run_times": {"this_property": ["r²SCAN single point with electric field gradients, 2 runs (8 atoms, spin-polarised): 26 s (2,000 k-points) and 94 s (4,732 k-points) on 16 vCPUs (AMD EPYC).", "r²SCAN single point (8 atoms, 1,024 k-points, spin-polarised): 3.0 min on 4 vCPUs (Intel Xeon).", "Together these used 44 vCPU-minutes."]}}